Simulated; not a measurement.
{"formula": "HfNb2Mo2", "space_group": "Cmcm", "property": "orbital make-up of the electronic states", "method": {"name": "r²SCAN, with Löwdin's projections of the states", "program": "our DFT code", "known_error": "In our tests on 61 crystals, our DFT code and VASP agreed within 0.05 eV on a centre and 1 point on a share nine times in ten, but another choice of orbitals often changes a share by 10 to 60% of itself, and typically moves a centre by 0.1 eV, or by 0.3 for an early metal's d and 0.7 for a metal's p."}, "notes": ["Our DFT code projects the states on free atoms' orbitals, made orthogonal by Löwdin's method, and our own script averages over energy, so counts and shares are approximate.", "A shell's centre is the mean energy of the middle 80% of its filled states, over all its element's atoms, and its marks are the means around their 10% and 90% points. Its count includes its share of the bonds, so a formally empty shell has one too.", "Energies are from the Fermi level, and states are counted down to −17 eV. A shell may have gaps between its marks, so its centre is a mean and needn't be a level. Weight in a distant band can pull a mark far out, and the centre too.", "Densities of states are of both spins, and are converged to about 5%, except beside narrow peaks and in dips. Those at the Fermi level are averaged over about 0.1 eV, so beside a steep edge they take in its tail.", "The rest of the states lies in shells that aren't named, such as most elements' outer s, or in no orbital, as between the atoms. Most metals' empty p shells aren't projected on, so their neighbours' counts and shares take in part of that weight.", "These states are calculated without spin–orbit coupling, which would split Hf 5d."], "values": {"filled_shells": {"Hf 5d": {"electrons_per_atom": 3.0, "centre_eV": -1.76, "lower_mark_eV": -3.5, "upper_mark_eV": -0.3}, "Nb 4d": {"electrons_per_atom": 4.2, "centre_eV": -1.87, "lower_mark_eV": -3.5, "upper_mark_eV": -0.4}, "Mo 4d": {"electrons_per_atom": 5.3, "centre_eV": -1.79, "lower_mark_eV": -3.5, "upper_mark_eV": -0.4}}, "states_at_the_fermi_level_per_eV_per_atom": 1.08, "mean_states_per_eV_per_atom_in_ranges_from_the_fermi_level": {"−1.5 to 0 eV": 1.36, "−0.3 to 0 eV": 1.3, "0 to 0.3 eV": 0.91, "0 to 1.5 eV": 0.53}, "shares_at_the_fermi_level_percent": {"Mo 4d": 40, "Nb 4d": 29, "Hf 5d": 16, "the rest": 14}, "states_at_the_fermi_level_per_eV_per_atom_of_its_element": {"Hf 5d": 0.88, "Nb 4d": 0.8, "Mo 4d": 1.09}}, "structure": {"cell": {"a": 3.278, "b": 22.863, "c": 4.697}, "sites": [["Hf", "4c", 0, 0.1471, 0.25], ["Nb", "4c", 0, 0.7577, 0.25], ["Nb", "4c", 0, 0.9509, 0.25], ["Mo", "4c", 0, 0.3513, 0.25], ["Mo", "4c", 0, 0.5459, 0.25]], "relaxed_in": "r²SCAN", "starting_structure": "a calculated one from the Alexandria database"}, "ground_state": {"method": "r²SCAN", "program": "our DFT code", "energy_above_hull_meV_per_atom": 65, "magnetic_order": "none"}, "notes_on_the_results": {"notes": ["Within 1.5 eV of the Fermi level the density of states, per eV and atom and averaged over about 0.1 eV, is highest (1.57) at the lower end of that range. Within 1.5 eV of the Fermi level it is lowest (0.32) at +1.15 eV."]}, "run_times": {"this_property": ["Our DFT code, r²SCAN single point with density of states (10 atoms, 968 k-points, 5,600-point k-mesh for the density of states): 98 s on 16 vCPUs (AMD EPYC)."]}}